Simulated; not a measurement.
{"series": "A free film of monoclinic (P2₁/c) Hf0.5Zr0.5O2 with (100) faces, 6 layers of cations thick, at its crystal's own lattice, bare", "what_changes": "the cell, in which a larger one allows more reconstructions", "about": "These values are gathered from the members' own records, and the series may have further members that aren't given here. A pair of members is compared in the methods that have both. The methods disagree on it if two put it in opposite orders, each by more than any stated margin, and it's otherwise too close to tell if one is within that margin. Signs are counted likewise. A percentage is null where the mean size is within the margin. Agreement between methods doesn't show that they're right.", "quantities": [{"quantity": "the mean surface energy of its two faces, in J/m²", "methods_and_checks": ["Single points, in VASP unless another code is named, on r²SCAN+rVV10 structures that the learned potential PET-MAD searched, at 0 K with static nuclei. One-shot HSE06 is HSE06's energy and levels on r²SCAN+rVV10's orbitals, without self-consistency. r²SCAN+rVV10's bare surface energies, as means over Wulff shapes, against 17 measured on oxides, nearly all by calorimetry on powders: 28% off on average (our mark is 25%), and 7 are too large in size; the changes between them are 79% off (mark 50%), and 37 of 49 go the right way. This missed our marks. The measurements disagree too: monoclinic ZrO2 has 3.45 J/m² by its heat of solution (Radha et al., 2009), and 1.93 by that of adsorbing water (Drazin and Castro, 2015). r²SCAN+rVV10's shifts of the outer atoms, against 18 from diffraction on TiO2, Al2O3, MgO and ZnO: 64% off on average (our mark is 40%), and 12 are too large in size; 16 of 18 have the right sign. This missed our marks. A search with twice the effort, from another seed, found a lower form, by over 0.02 J/m², in 0 of 40 bare films that keep their phase. The largest gain was 0.00 J/m², or 0% of their mean surface energy. The records give the forms so found, but a film with no such start may have missed as much."], "members": [{"member": "1×1", "r²SCAN+rVV10": 2.064, "r²SCAN": 1.836, "PBEsol": 1.697, "LDA": 1.917, "one-shot HSE06": 1.718, "HSE06": 1.715}, {"member": "1×2", "r²SCAN+rVV10": 2.064, "r²SCAN": 1.835, "PBEsol": 1.697, "LDA": 1.917, "one-shot HSE06": 1.715, "HSE06": 1.712}, {"member": "2×1", "r²SCAN+rVV10": 2.064, "r²SCAN": 1.836, "PBEsol": 1.697, "LDA": 1.917, "one-shot HSE06": 1.717, "HSE06": 1.714}], "agreement": {"margin": 0.02, "all methods": {"on_each_member's_sign": {"agree": 3, "disagree": 0}, "on_each_pair's_order": {"agree": 0, "disagree": 0, "too_close_to_tell": 3}}, "r²SCAN against r²SCAN+rVV10": {"on_each_member's_sign": {"agree": 3, "disagree": 0}, "on_each_pair's_order": {"agree": 0, "disagree": 0, "too_close_to_tell": 3}, "mean_difference": -0.228, "mean_absolute_difference_as_percent_of_the_mean_size": 11.1, "mean_absolute_difference_in_changes_between_members_as_percent_of_their_mean_size": null}, "PBEsol against r²SCAN+rVV10": {"on_each_member's_sign": {"agree": 3, "disagree": 0}, "on_each_pair's_order": {"agree": 0, "disagree": 0, "too_close_to_tell": 3}, "mean_difference": -0.367, "mean_absolute_difference_as_percent_of_the_mean_size": 17.8, "mean_absolute_difference_in_changes_between_members_as_percent_of_their_mean_size": null}, "LDA against r²SCAN+rVV10": {"on_each_member's_sign": {"agree": 3, "disagree": 0}, "on_each_pair's_order": {"agree": 0, "disagree": 0, "too_close_to_tell": 3}, "mean_difference": -0.147, "mean_absolute_difference_as_percent_of_the_mean_size": 7.1, "mean_absolute_difference_in_changes_between_members_as_percent_of_their_mean_size": null}, "one-shot HSE06 against r²SCAN+rVV10": {"on_each_member's_sign": {"agree": 3, "disagree": 0}, "on_each_pair's_order": {"agree": 0, "disagree": 0, "too_close_to_tell": 3}, "mean_difference": -0.347, "mean_absolute_difference_as_percent_of_the_mean_size": 16.8, "mean_absolute_difference_in_changes_between_members_as_percent_of_their_mean_size": null}, "HSE06 against r²SCAN+rVV10": {"on_each_member's_sign": {"agree": 3, "disagree": 0}, "on_each_pair's_order": {"agree": 0, "disagree": 0, "too_close_to_tell": 3}, "mean_difference": -0.35, "mean_absolute_difference_as_percent_of_the_mean_size": 17.0, "mean_absolute_difference_in_changes_between_members_as_percent_of_their_mean_size": null}}}, {"quantity": "the film's energy over the compound's usual crystal, in meV per cation", "methods_and_checks": ["Single points, in VASP unless another code is named, on r²SCAN+rVV10 structures that the learned potential PET-MAD searched, at 0 K with static nuclei. One-shot HSE06 is HSE06's energy and levels on r²SCAN+rVV10's orbitals, without self-consistency. r²SCAN+rVV10's bare surface energies, as means over Wulff shapes, against 17 measured on oxides, nearly all by calorimetry on powders: 28% off on average (our mark is 25%), and 7 are too large in size; the changes between them are 79% off (mark 50%), and 37 of 49 go the right way. This missed our marks. The measurements disagree too: monoclinic ZrO2 has 3.45 J/m² by its heat of solution (Radha et al., 2009), and 1.93 by that of adsorbing water (Drazin and Castro, 2015). r²SCAN+rVV10's shifts of the outer atoms, against 18 from diffraction on TiO2, Al2O3, MgO and ZnO: 64% off on average (our mark is 40%), and 12 are too large in size; 16 of 18 have the right sign. This missed our marks. A search with twice the effort, from another seed, found a lower form, by over 0.02 J/m², in 0 of 40 bare films that keep their phase. The largest gain was 0.00 J/m², or 0% of their mean surface energy. The records give the forms so found, but a film with no such start may have missed as much."], "members": [{"member": "1×1", "r²SCAN+rVV10": 589.2, "r²SCAN": 524.0, "PBEsol": 484.4, "LDA": 547.3, "one-shot HSE06": 490.3, "HSE06": 489.4}, {"member": "1×2", "r²SCAN+rVV10": 589.1, "r²SCAN": 523.9, "PBEsol": 484.3, "LDA": 547.3, "one-shot HSE06": 489.7, "HSE06": 488.8}, {"member": "2×1", "r²SCAN+rVV10": 589.2, "r²SCAN": 524.0, "PBEsol": 484.3, "LDA": 547.3, "one-shot HSE06": 490.3, "HSE06": 489.4}], "agreement": {"margin": 3.0, "all methods": {"on_each_member's_sign": {"agree": 3, "disagree": 0}, "on_each_pair's_order": {"agree": 0, "disagree": 0, "too_close_to_tell": 3}}, "r²SCAN against r²SCAN+rVV10": {"on_each_member's_sign": {"agree": 3, "disagree": 0}, "on_each_pair's_order": {"agree": 0, "disagree": 0, "too_close_to_tell": 3}, "mean_difference": -65.2, "mean_absolute_difference_as_percent_of_the_mean_size": 11.1, "mean_absolute_difference_in_changes_between_members_as_percent_of_their_mean_size": null}, "PBEsol against r²SCAN+rVV10": {"on_each_member's_sign": {"agree": 3, "disagree": 0}, "on_each_pair's_order": {"agree": 0, "disagree": 0, "too_close_to_tell": 3}, "mean_difference": -105.0, "mean_absolute_difference_as_percent_of_the_mean_size": 17.8, "mean_absolute_difference_in_changes_between_members_as_percent_of_their_mean_size": null}, "LDA against r²SCAN+rVV10": {"on_each_member's_sign": {"agree": 3, "disagree": 0}, "on_each_pair's_order": {"agree": 0, "disagree": 0, "too_close_to_tell": 3}, "mean_difference": -41.9, "mean_absolute_difference_as_percent_of_the_mean_size": 7.1, "mean_absolute_difference_in_changes_between_members_as_percent_of_their_mean_size": null}, "one-shot HSE06 against r²SCAN+rVV10": {"on_each_member's_sign": {"agree": 3, "disagree": 0}, "on_each_pair's_order": {"agree": 0, "disagree": 0, "too_close_to_tell": 3}, "mean_difference": -99.1, "mean_absolute_difference_as_percent_of_the_mean_size": 16.8, "mean_absolute_difference_in_changes_between_members_as_percent_of_their_mean_size": null}, "HSE06 against r²SCAN+rVV10": {"on_each_member's_sign": {"agree": 3, "disagree": 0}, "on_each_pair's_order": {"agree": 0, "disagree": 0, "too_close_to_tell": 3}, "mean_difference": -100.0, "mean_absolute_difference_as_percent_of_the_mean_size": 17.0, "mean_absolute_difference_in_changes_between_members_as_percent_of_their_mean_size": null}}}, {"quantity": "the film's gap, in eV", "methods_and_checks": ["Single points, in VASP unless another code is named, on r²SCAN+rVV10 structures that the learned potential PET-MAD searched, at 0 K with static nuclei. One-shot HSE06 is HSE06's energy and levels on r²SCAN+rVV10's orbitals, without self-consistency. The crystals' ionisation energies in HSE06, one-shot or self-consistent, against 9 from photoemission on oxides and GaN: 7% off on average (our mark is 10%), and 3 are too large in size; the changes between them are 71% off (mark 50%), and 24 of 27 go the right way. This missed our marks. A search with twice the effort, from another seed, found a lower form, by over 0.02 J/m², in 0 of 40 bare films that keep their phase. The largest gain was 0.00 J/m², or 0% of their mean surface energy. The records give the forms so found, but a film with no such start may have missed as much. One-shot gaps are wider than self-consistent ones by 10% in TiO2, 32% in CeO2, and within 5% of them in our other compounds that had both."], "members": [{"member": "1×1", "r²SCAN+rVV10": 3.99, "one-shot HSE06": 5.17, "HSE06": 5.05}, {"member": "1×2", "r²SCAN+rVV10": 3.99, "one-shot HSE06": 5.17, "HSE06": 5.05}, {"member": "2×1", "r²SCAN+rVV10": 3.99, "one-shot HSE06": 5.17, "HSE06": 5.05}], "agreement": {"margin": 0.05, "all methods": {"on_each_member's_sign": {"agree": 3, "disagree": 0}, "on_each_pair's_order": {"agree": 0, "disagree": 0, "too_close_to_tell": 3}}, "one-shot HSE06 against r²SCAN+rVV10": {"on_each_member's_sign": {"agree": 3, "disagree": 0}, "on_each_pair's_order": {"agree": 0, "disagree": 0, "too_close_to_tell": 3}, "mean_difference": 1.18, "mean_absolute_difference_as_percent_of_the_mean_size": 29.6, "mean_absolute_difference_in_changes_between_members_as_percent_of_their_mean_size": null}, "HSE06 against r²SCAN+rVV10": {"on_each_member's_sign": {"agree": 3, "disagree": 0}, "on_each_pair's_order": {"agree": 0, "disagree": 0, "too_close_to_tell": 3}, "mean_difference": 1.06, "mean_absolute_difference_as_percent_of_the_mean_size": 26.6, "mean_absolute_difference_in_changes_between_members_as_percent_of_their_mean_size": null}}}, {"quantity": "the crystal's ionisation energy through the film's faces, as their mean, in eV", "methods_and_checks": ["Single points, in VASP unless another code is named, on r²SCAN+rVV10 structures that the learned potential PET-MAD searched, at 0 K with static nuclei. One-shot HSE06 is HSE06's energy and levels on r²SCAN+rVV10's orbitals, without self-consistency. The crystals' ionisation energies in HSE06, one-shot or self-consistent, against 9 from photoemission on oxides and GaN: 7% off on average (our mark is 10%), and 3 are too large in size; the changes between them are 71% off (mark 50%), and 24 of 27 go the right way. This missed our marks. A search with twice the effort, from another seed, found a lower form, by over 0.02 J/m², in 0 of 40 bare films that keep their phase. The largest gain was 0.00 J/m², or 0% of their mean surface energy. The records give the forms so found, but a film with no such start may have missed as much. One-shot gaps are wider than self-consistent ones by 10% in TiO2, 32% in CeO2, and within 5% of them in our other compounds that had both."], "members": [{"member": "1×1", "r²SCAN+rVV10": 7.83, "one-shot HSE06": 8.56, "HSE06": 8.57}, {"member": "1×2", "r²SCAN+rVV10": 7.83, "one-shot HSE06": 8.57, "HSE06": 8.57}, {"member": "2×1", "r²SCAN+rVV10": 7.83, "one-shot HSE06": 8.57, "HSE06": 8.57}], "agreement": {"margin": 0.05, "all methods": {"on_each_member's_sign": {"agree": 3, "disagree": 0}, "on_each_pair's_order": {"agree": 0, "disagree": 0, "too_close_to_tell": 3}}, "one-shot HSE06 against r²SCAN+rVV10": {"on_each_member's_sign": {"agree": 3, "disagree": 0}, "on_each_pair's_order": {"agree": 0, "disagree": 0, "too_close_to_tell": 3}, "mean_difference": 0.737, "mean_absolute_difference_as_percent_of_the_mean_size": 9.4, "mean_absolute_difference_in_changes_between_members_as_percent_of_their_mean_size": null}, "HSE06 against r²SCAN+rVV10": {"on_each_member's_sign": {"agree": 3, "disagree": 0}, "on_each_pair's_order": {"agree": 0, "disagree": 0, "too_close_to_tell": 3}, "mean_difference": 0.74, "mean_absolute_difference_as_percent_of_the_mean_size": 9.5, "mean_absolute_difference_in_changes_between_members_as_percent_of_their_mean_size": null}}}, {"quantity": "the mean surface stress, in N/m", "methods_and_checks": ["Single points, in VASP unless another code is named, on r²SCAN+rVV10 structures that the learned potential PET-MAD searched, at 0 K with static nuclei. One-shot HSE06 is HSE06's energy and levels on r²SCAN+rVV10's orbitals, without self-consistency. It hasn't been checked against measurements. A search with twice the effort, from another seed, found a lower form, by over 0.02 J/m², in 0 of 40 bare films that keep their phase. The largest gain was 0.00 J/m², or 0% of their mean surface energy. The records give the forms so found, but a film with no such start may have missed as much."], "members": [{"member": "1×1", "r²SCAN+rVV10": 0.11}, {"member": "1×2", "r²SCAN+rVV10": 0.11}, {"member": "2×1", "r²SCAN+rVV10": 0.11}]}]}